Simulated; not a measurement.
{"formula": "BaCmCl5", "space_group": "C2/c", "property": "relaxed structure and formation energy", "method": {"name": "r²SCAN+rVV10", "program": "dft", "known_error": "On compounds of Pa to Cm in our tests, with or without rVV10, it missed over 50 measured formation enthalpies by 0.07 to 0.08 eV per atom and 147 volumes by 2.2% on average."}, "notes": ["DFT took every step of the relaxation. No distortion of lower symmetry was looked for, except any that an order of spins or orbitals brings, so the crystal may be unstable against one.", "The values with spin–orbit coupling rest on a further run, with no atom moved and the spins started along c. All the others leave it out. With Pa to Cm we haven't tested the coupling's effect on the formation energy against measurement, and it can differ much between functionals and between programs.", "The hull is built from a list of measured and predicted phases of these elements, in the same method. Most of those were relaxed by a learned potential and then loosely by DFT, which in a few left the potential's cell as it was.", "In our tests the cohesive energies of Th to Cm missed by up to 1 eV per atom.", "The density takes Cm's mass number as 247.", "A label such as Cl1 counts that element's sites, in the structure's order.", "The formation energy is relative to bcc Ba, antiferromagnetic distorted double hcp Cm and Cl₂ molecules.", "Our list of phases has no other structure of this formula, so none was compared.", "Nearly all the compounds of Cm from which the hull is built are copies of like elements' compounds, so a missing competing phase is likelier than usual.", "Curium has no stable isotope, so this crystal is radioactive.", "The gap of a halide in r²SCAN+rVV10 is typically 25 to 35% too narrow, by our tests.", "With spin–orbit coupling a gap in r²SCAN+rVV10 is usually too narrow, so it needn't be nearer the real one than the gap without.", "r²SCAN+rVV10 can choose the wrong magnetic order, or give one to a crystal that really has none."], "caution": "Some of these results are doubtful; see the notes after them.", "structure": {"cell": {"a": 5.514, "b": 19.308, "c": 6.852, "beta": 92.94}, "sites": [["Ba", "4e", 0, 0.1727, 0.25], ["Cm", "4e", 0, 0.422, 0.25], ["Cl", "4e", 0, 0.8707, 0.25], ["Cl", "8f", 0.007, 0.3096, 0.9945], ["Cl", "8f", 0.2465, 0.4667, 0.5999]], "relaxed_in": "r²SCAN+rVV10", "before_relaxation": {"source": "a guess, made by putting other elements into another crystal's structure, with its cell estimated from like compounds, by learned potentials and a fit to DFT's volumes", "space_group": "C2/c", "cell": {"a": 5.532, "b": 19.325, "c": 6.868, "beta": 93.09}, "sites": [["Ba", "4e", 0, 0.1719, 0.25], ["Cm", "4e", 0, 0.4229, 0.25], ["Cl", "4e", 0, 0.8726, 0.25], ["Cl", "8f", 0.007, 0.3111, 0.9978], ["Cl", "8f", 0.2434, 0.4677, 0.5975]]}}, "values": {"formation_energy_eV_per_atom": -2.812, "energy_above_hull_meV_per_atom": 0, "cohesive_energy_eV_per_atom": 4.66, "band_gap_eV": 3.62, "gap_is_direct": false, "least_direct_gap_eV": 3.87, "density_g_per_cm3": 5.12, "volume_Å3_per_atom": 26.02, "magnetic_order": "ferromagnetic", "kind_of_order_is_decided_in_this_method": false, "net_moment_μB_per_formula_unit": 7.0, "formation_energy_with_spin_orbit_eV_per_atom": -2.798, "band_gap_with_spin_orbit_eV": 3.37, "dimensions_of_bonding": 3, "is_polar": false, "nearest_neighbours_Å": {"Cm–Cl": 2.77, "Ba–Cl": 3.17}, "neighbours": {"Ba": "10 Cl at 3.17 to 3.53 Å", "Cm": "8 Cl at 2.77 to 2.93 Å [CmCl₈ square antiprism]", "Cl1": "2 Cm at 2.93 Å (141° apart) and 2 Ba at 3.53 Å", "Cl2": "1 Cm at 2.79 Å and 3 Ba (1 at 3.17, 1 at 3.20 and 1 at 3.28 Å)", "Cl3": "2 Cm at 2.77 and 2.83 Å (109° apart) and 1 Ba at 3.18 Å"}, "lowest_mixture_of_other_formulas": [{"formula": "Ba2CmCl7", "space_group": "P2_1/c", "share_of_atoms": 0.714, "formation_energy_eV_per_atom": -2.876, "structure_is_by_analogy": true}, {"formula": "CmCl3", "space_group": "P6_3/m", "share_of_atoms": 0.286, "formation_energy_eV_per_atom": -2.631}], "energy_above_that_mixture_meV_per_atom": -6}, "notes_on_the_results": {"notes": ["Another state ties with parallel spins, which are shown by convention.", "The lowest orders that were compared lie within 1 meV per magnetic atom of each other, so in this method the crystal would order only below about 10 K, if at all, unless other pairs of spins couple more strongly.", "Through its 10 Cl, Ba shares faces with 2 Cm, edges with 6 Ba and 3 Cm, and corners with 2 Ba and 2 Cm. Through its 8 Cl, Cm shares faces with 2 Ba, edges with 3 Ba and 2 Cm, and corners with 2 Ba and 2 Cm.", "The relaxed crystal is itself among the listed phases, one built by analogy with a form of BaGdCl₅.", "The magnetic order is undecided, since the lowest states are too close to rank with confidence.", "The gap depends on the order: in r²SCAN+rVV10 and on the same k-points, another state, with opposed spins and no net moment, has a gap that is 0.11 eV wider.", "The band gap runs from the top of the valence bands at Γ in the majority spin to the bottom of the conduction bands at the zone-boundary point k = (0.5, 0.5, 0) in the other. The least direct gap within one spin lies at Γ. Here k is in the reciprocal axes of the conventional cell."]}, "run_times": {"relaxation_and_ground_state": ["r²SCAN+rVV10 single point, 15 runs (spin-polarised): from 24 s (14 atoms, 40 k-points, light settings) to 75 s (14 atoms, 144 k-points) on 16 vCPUs, summing to 10 min.", "r²SCAN+rVV10 relaxation (14 atoms, 36 k-points, spin-polarised, 5 steps): 73 s on 16 vCPUs (Intel Xeon).", "r²SCAN+rVV10 single point with band energies, 3 runs (14 atoms, spin-polarised): from 29 s (24 k-points, bands at 16 k-points) to 92 s (144 k-points, bands at 85 k-points) on 16 vCPUs (Intel Xeon), summing to 3.0 min.", "r²SCAN+rVV10+SOC single point with band energies, 2 runs (14 atoms, 24 k-points): 1.7 min (bands at 16 k-points) and 9.2 min (with a search for the band edges over many further k-points) on 16 vCPUs (Intel Xeon).", "Together these used 6.9 vCPU-hours."]}}